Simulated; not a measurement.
{"formula": "Hf2IrN2", "space_group": "I4/mmm", "property": "electric field gradients and quadrupole couplings", "method": {"name": "r²SCAN", "program": "our DFT code", "known_error": "In our tests on 74 crystals, none a known magnet or with a U, 83 quadrupole couplings lay typically 10% from the measured ones, but small ones can be far off, and in four salts with nearly degenerate d orbitals Fe's Mössbauer splittings were mostly 1.6 to 3 times too large."}, "notes": ["The gradients are for atoms at rest. Vzz is the tensor's principal value of largest size. A coupling is the size of eQVzz/h, for the isotope's tabulated quadrupole moment Q (Stone, IAEA, INDC(NDS)-0833, 2021). The gradients are calculated with harder PAW data than usual, which can change the gradients at elements other than Ir by about a tenth.", "Spin–orbit coupling is left out, which can move the gradients at and beside Hf and Ir. In our tests it moved some heavy elements' by next to nothing, and Bi's in Bi₂Se₃ by over half.", "The gradient at Ir is less sure than the known error says. In our repeats of gradients over 0.3 × 10²¹ V/m² that passed our other checks, our DFT code's and VASP's sizes differed by over a quarter at 17 of 48 sites of Ni and 12 of 44 of Ir, against 4% of all others."], "caution": "Some of these results are doubtful; see the notes after them.", "values": {"sites": {"Hf": {"Vzz_1e21_V_per_m2": 4.43, "asymmetry": 0.0, "isotope": "177Hf", "quadrupole_coupling_size_MHz": 361, "highest_NQR_line_MHz": 77.4}, "N": {"Vzz_1e21_V_per_m2": 3.63, "asymmetry": 0.0, "isotope": "14N", "quadrupole_coupling_size_MHz": 1.79, "highest_NQR_line_MHz": 1.34}}}, "structure": {"cell": {"a": 3.164, "c": 12.321}, "sites": [["Hf", "4e", 0, 0, 0.3515], ["Ir", "2a", 0, 0, 0], ["N", "4e", 0, 0, 0.1712]], "relaxed_in": "r²SCAN", "starting_structure": "a calculated one, made by putting other elements into a structure from the Materials Project or the Crystallography Open Database and relaxing it with the learned potential PET-OMat"}, "ground_state": {"method": "r²SCAN", "program": "our DFT code", "energy_above_hull_meV_per_atom": 47, "magnetic_order": "ferromagnetic", "kind_of_order_is_decided_in_this_method": false}, "notes_on_the_results": {"notes": ["The run for the nuclei lost most of the crystal's weak moments, so its values aren't those of the magnetic state.", "At Ir, a coarser mesh of k-points changes the gradient by 8%.", "By Löwdin's projections, Ir's d orbitals hold 7.90 electrons, and dxy + dx²−y² − (dxz + dyz)/2 − dz² is +0.47, with z along the axis of Vzz. These counts move charge from anions to cations, so they compare only between sites with like neighbours, and to about 0.03 electron. A positive imbalance makes Vzz more positive, but uneven p orbitals, which aren't counted, often outweigh it.", "At Hf and N, a coarser mesh of k-points may change the gradient by up to a quarter, or by 0.04 × 10²¹ V/m² where it is small.", "The remaining notes are on the crystal's structure and ground state.", "The magnetic order is undecided, since the lowest states are too close to rank with confidence. DFT often gives a metal weak moments that the real one lacks, so this one's may not be real."]}, "run_times": {"this_property": ["Our DFT code, r²SCAN single point with electric field gradients (5 atoms, 6,561 k-points, spin-polarised, 800 eV cutoff): 85 s on 16 vCPUs (AMD EPYC).", "Our DFT code, r²SCAN single point with electric field gradients (5 atoms, 3,087 k-points, spin-polarised, 800 eV cutoff): 3.4 min on 4 vCPUs (AMD EPYC).", "Our DFT code, r²SCAN single point (5 atoms, 1,600 k-points, spin-polarised): 46 s on 4 vCPUs (AMD EPYC).", "Together these used 39 vCPU-minutes."]}}